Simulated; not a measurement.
{"formula": "CuSiO3·H2O", "space_group": "R-3", "property": "the thermal expansion, the Grüneisen parameter, and the volume and bulk modulus when warm", "method": {"name": "quasi-harmonic phonons, starting from the crystal as relaxed in r²SCAN", "program": "The DFT code; the learned potential PET-OMat", "settings": {"functional": "PBEsol", "axes": false}, "run_in": "PBEsol", "by_quantity": ["bulk modulus: PBEsol, Reuss's bound at 300 K, on the crystal relaxed again in that", "Grüneisen parameter: PBEsol, quasi-harmonic to first order, at 300 K, on the crystal relaxed again in that", "heat capacity: PBEsol, quasi-harmonic to first order, at constant pressure, with the electrons' part, if any, at 300 K, on the crystal relaxed again in that", "linear thermal expansion: PBEsol, quasi-harmonic to first order, at 300 K, on the crystal relaxed again in that; a mean over directions", "mean linear thermal expansion: PBEsol, quasi-harmonic to first order, on the crystal relaxed again in that; a mean over directions"], "in_general": "Phonons at a few wavevectors are calculated with the crystal pulled and pushed, after relaxing it in the chosen functional. Grüneisen's relation gives the expansion, at the volume of 0 K. Further anharmonicity and magnetic disorder are left out. For 50 simple crystals at 300 K, PBEsol and r²SCAN were typically 5–10% off measurement, and one time in ten a quarter off (Adachi, 2009; Corruccini and Gniewek, 1961; others). The DFT code gives the forces and stresses. Our own scripts take the compliance and the phonons by finite differences, and sum over the modes. Learned potentials, on structures that they relaxed, usually guide the choice of wavevectors and swelling.", "caveats": ["Learned potentials only chose its wavevectors and screened its stability.", "This first-order formula was chosen here over the full quasi-harmonic one because it matched measured expansions better, and this crystal may have been among those compared."]}, "values": {"mean_linear_thermal_expansion_at_300_K_by_PBEsol_in_10⁻⁶/K": 7.6, "mean_linear_thermal_expansion_from_300_to_1000_K_by_PBEsol_in_10⁻⁶/K": 9.8, "mean_Grüneisen_parameter_at_300_K_by_PBEsol": 0.86, "thermal_pressure_coefficient_at_300_K_by_PBEsol_in_MPa/K": 2.09, "Reuss_bulk_modulus_at_300_K_by_PBEsol_in_GPa": "91.1 (and 93.5 at 0 K without vibrations)", "heat_capacity_at_constant_pressure_at_300_K_by_PBEsol_in_J/(K·mol_of_atoms)": 14.7, "volume_at_300_K_with_vibrations_by_PBEsol_in_Å³_per_atom": "9.98 (and 9.87 without them)", "mean_linear_thermal_expansion_at_300_K_in_the_full_quasi-harmonic_approximation_by_PBEsol_in_10⁻⁶/K": 7.8, "share_of_the_positive_part_of_the_expansion_at_300_K_that_modes_with_a_negative_Grüneisen_parameter_cancel_by_PBEsol_in_%": 2}, "structure": {"cell": {"a": 14.58, "c": 7.756}, "sites": [["Cu", "18f", 0.0033, 0.406, 0.4357], ["H", "18f", 0.0279, 0.1521, 0.9547], ["H", "18f", 0.0615, 0.887, 0.1914], ["Si", "18f", 0.0415, 0.8243, 0.5414], ["O", "18f", 0.0189, 0.7191, 0.4357], ["O", "18f", 0.0443, 0.8626, 0.0726], ["O", "18f", 0.0656, 0.5584, 0.3821], ["O", "18f", 0.0716, 0.1806, 0.4166]], "relaxed_in": "r²SCAN", "starting_structure": "a measured one from the Crystallography Open Database"}, "notes_on_the_results": {"notes": ["Thermal expansion, quasi-harmonic to first order, in the DFT code with PBEsol, after relaxing the crystal again in that method, to 9.87 Å³ per atom. Its largest moment there is 0.57 μB, where r²SCAN gave 0.70. The phonons are frozen waves at one special wavevector, in a supercell of 96 atoms, with the crystal pulled and pushed by up to 0.8%. The wavevectors were chosen by the learned potential PET-OMat, which gives 8.6 × 10⁻⁶/K for the mean coefficient, on a structure that the potential relaxed and DFT didn't. In our tests on smaller cells such a set typically missed a denser one's mean coefficient by 1%, and one time in ten by 4%.", "At 300 K the mean linear coefficient is 7.6 × 10⁻⁶/K. The mean coefficient is 2.9 at 100 K, 5.8 at 200 K, 8.7 at 400 K, 9.4 at 500 K, 10.2 at 700 K, 10.6 at 1000 K and 10.7 at 1300 K, and averages 9.8 from 300 to 1000 K. The modes and the stiffness are kept as at 0 K, so a real crystal's coefficient usually rises further when hot.", "At 300 K the coefficient is the mean Grüneisen parameter, 0.86, times the heat capacity, 2.44 J/(K cm³), over three times the bulk modulus, 91.9 GPa by Reuss's bound, all at the volume that zero-point motion gives at 0 K. The first two multiply to the thermal pressure coefficient, by which the pressure rises at fixed volume: 2.09 MPa/K. The full quasi-harmonic approximation, which lets the crystal soften as it swells and here, as a simplification, takes each frequency as a straight line in the strain, gives 7.8 × 10⁻⁶/K, and in insulators tends to overshoot.", "The lowest third of the modes, at 171 cm⁻¹ on average and with 57% of their kinetic energy on O, have a Grüneisen parameter of 0.83, and add 4.0 × 10⁻⁶/K to the mean coefficient. For the middle third (478 cm⁻¹, 63% on O) those are 0.90 and 3.0, and for the highest (1552 cm⁻¹, 59% on H) 0.81 and 0.7. In our test, a finer set of wavevectors typically moved such a parameter by under 0.1, but by up to 0.4, and a frequency by up to 6%. Modes with a negative Grüneisen parameter cancel 2% of what the rest adds.", "Zero-point motion changes the static crystal's volume by +0.75%, and warming to 300 K by a further +0.37%, which makes 9.98 Å³ per atom. That takes the bulk modulus from the static crystal's 93.5 GPa to 91.1. The heat capacity at 300 K is 14.6 J/(K·mol of atoms) at constant volume, and 14.7 at constant pressure.", "The calculated modes' frequencies follow, in cm⁻¹ at the volume of 0 K, with each one's Grüneisen parameter under an even pressure in brackets. At q = (0, 0, 3/2) ≡ (0, 1, 1/2): 2 × 71 (−0.33), 78 (−0.94), 2 × 88 (0.26), 106 (1.73), 110 (0.48), 2 × 116 (1.31), 2 × 120 (0.69), 124 (0.33), 126 (1.51), 2 × 127 (0.44), 2 × 131 (0.99), 134 (0.35), 2 × 139 (1.41), 145 (1.31), 2 × 161 (2.34), 2 × 164 (0.02), 173 (2.83), 182 (−0.02), 2 × 186 (1.73), 187 (−0.11), 2 × 187 (1.03), 2 × 204 (0.92), 204 (0.56), 210 (1.07), 221 (1.84), 2 × 226 (0.54), 242 (0.68), 2 × 250 (0.12), 253 (0.84), 262 (0.04), 2 × 274 (1.13), 275 (1.81), 2 × 283 (0.71), 2 × 305 (1.22), 2 × 312 (1.20), 2 × 323 (0.87), 333 (0.20), 2 × 366 (1.44), 369 (0.21), 2 × 374 (0.71), 2 × 379 (0.74), 384 (1.41), 400 (1.24), 406 (0.75), 432 (0.81), 437 (1.32), 2 × 439 (0.99), 2 × 440 (0.71), 479 (1.04), 2 × 480 (0.63), 2 × 486 (1.04), 525 (1.00), 532 (0.89), 2 × 534 (0.75), 2 × 550 (0.65), 551 (0.49), 585 (0.89), 2 × 606 (1.02), 629 (0.70), 2 × 632 (0.91), 650 (1.12), 2 × 655 (0.97), 2 × 705 (0.81), 763 (0.78), 2 × 777 (1.06), 778 (1.00), 801 (0.90), 2 × 802 (1.01), 852 (0.80), 2 × 877 (0.76), 2 × 882 (0.75), 887 (0.65), 905 (0.98), 906 (0.93), 2 × 915 (0.94), 2 × 932 (0.67), 938 (0.68), 2 × 942 (0.90), 956 (0.55), 961 (0.85), 2 × 968 (0.65), 2 × 984 (0.63), 2 × 1051 (0.73), 1139 (0.75), 1525 (−0.07), 2 × 1537 (−0.02), 2 × 1554 (0.02), 1562 (0.02), 2727 (−0.78), 2 × 2840 (−0.64), 2 × 2963 (−0.50), 3002 (−0.47), 2 × 3412 (−0.29), 3415 (−0.29), 2 × 3420 (−0.29), 3424 (−0.29). Here q is in the reciprocal axes of the conventional cell. After ≡ comes the shortest equivalent wavevector.", "In DFT the crystal is stable at the wavevectors that were calculated, near the volume that zero-point motion gives it, and hasn't been tested elsewhere. It is stable throughout the zone in the learned potential PET-OMat, on a structure that the potential relaxed and DFT didn't. Left out are defects, melting and other changes of phase, and any anharmonicity beyond the modes' shift with strain. The spins keep their order at 0 K, so what its loss does to the volume, which makes Invar and other magnets shrink, is left out too."], "on_the_method": {"caveats": ["The wavevectors were chosen by the learned potential PET-OMat, which gives 8.6 × 10⁻⁶/K for the mean coefficient, on a structure that the potential relaxed and DFT didn't. In our tests on smaller cells such a set typically missed a denser one's mean coefficient by 1%, and one time in ten by 4%.", "For the middle third (478 cm⁻¹, 63% on O) those are 0.90 and 3.0, and for the highest (1552 cm⁻¹, 59% on H) 0.81 and 0.7. In our test, a finer set of wavevectors typically moved such a parameter by under 0.1, but by up to 0.4, and a frequency by up to 6%."]}}, "run_times": {"this_calculation": ["PBEsol single point, 106 runs (96 atoms, spin-polarised): from 18 s (81 k-points) to 7.0 min (72 k-points) on 16 vCPUs, summing to 3.1 h.", "PBEsol relaxation, 2 runs (96 atoms, spin-polarised): 29 s (3×3×3 k-mesh, 8 steps) and 60 s (54 k-points, 2 steps) on 16 vCPUs.", "The learned potential PET-OMat, relaxation, and quasi-harmonic phonons in supercells (48-atom unit cell): 3.5 min on 16 vCPUs (AMD EPYC).", "Together these used 51 vCPU-hours."]}}